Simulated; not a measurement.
{"formula": "Ti3Fe2Cu", "space_group": "P4/mmm", "property": "electric field gradients and quadrupole couplings", "method": {"name": "r²SCAN", "program": "dft", "known_error": "In our tests on 74 crystals, none a known magnet or with a U, 83 quadrupole couplings lay typically 10% from the measured ones, but small ones can be far off, and in four salts with nearly degenerate d orbitals Fe's Mössbauer splittings were mostly 1.6 to 3 times too large."}, "notes": ["The gradients are for atoms at rest. Vzz is the tensor's principal value of largest size. A coupling is the size of eQVzz/h, for the isotope's tabulated quadrupole moment Q (Stone, IAEA, INDC(NDS)-0833, 2021). A site's number counts its element's sites in the structure's order.", "The gradients are those of the magnetic state, whose order, uneven filling of the orbitals or slight distortion can give a site a gradient or an asymmetry that the structure's symmetry forbids. Where it makes a site's atoms differ, the largest is given. An NQR line leaves out the hyperfine field of that order, which would split it.", "The remaining notes are on the crystal's structure and ground state.", "r²SCAN puts the magnetic metals Cr, Fe and Co too low in energy beside many of their compounds, so one that has been made can seem unstable, most of all where that element is among its competing phases.", "r²SCAN can give a metal moments that are too large, or that the real one lacks, and can choose the wrong order."], "caution": "Some of these results are doubtful; see the notes after them.", "values": {"sites": {"Ti1": {"Vzz_1e21_V_per_m2": -0.26, "asymmetry": 0.0, "isotope": "49Ti", "quadrupole_coupling_size_MHz": 1.57, "highest_NQR_line_MHz": 0.337}, "Ti2": {"Vzz_1e21_V_per_m2": 0.59, "asymmetry": 0.0, "isotope": "49Ti", "quadrupole_coupling_size_MHz": 3.51, "highest_NQR_line_MHz": 0.751}, "Fe": {"Vzz_1e21_V_per_m2": 0.06, "asymmetry": 0.0}, "Cu": {"Vzz_1e21_V_per_m2": -1.6, "asymmetry": 0.0, "Vzz_axis": "along c", "isotope": "63Cu", "quadrupole_coupling_size_MHz": 8.52, "highest_NQR_line_MHz": 4.26}}}, "structure": {"cell": {"a": 3.017, "c": 9.021}, "sites": [["Ti", "1a", 0, 0, 0], ["Ti", "2g", 0, 0, 0.3233], ["Fe", "2h", 0.5, 0.5, 0.1681], ["Cu", "1d", 0.5, 0.5, 0.5]], "relaxed_in": "r²SCAN", "starting_structure": "a calculated one from the Alexandria database"}, "ground_state": {"method": "r²SCAN", "program": "dft", "energy_above_hull_meV_per_atom": 27, "magnetic_order": "ferrimagnetic"}, "notes_on_the_results": {"notes": ["By Löwdin's projections, Cu's d orbitals hold 9.65 electrons, and dxy + dx²−y² − (dxz + dyz)/2 − dz² is −0.01, with z along the axis of Vzz. These counts move charge from anions to cations, so they compare only between sites with like neighbours, and to about 0.03 electron. A positive imbalance makes Vzz more positive, but uneven p orbitals, which aren't counted, often outweigh it.", "At Ti1, Ti2 and Fe, a coarser mesh of k-points may change the gradient by up to a quarter, or by 0.04 × 10²¹ V/m² where it is small."]}, "run_times": {"this_property": ["r²SCAN single point with electric field gradients, 2 runs (6 atoms, spin-polarised): 32 s (2,250 k-points) and 58 s (4,704 k-points) on 16 vCPUs (AMD EPYC).", "r²SCAN single point (6 atoms, 1,024 k-points, spin-polarised): 69 s on 4 vCPUs (AMD EPYC).", "Together these used 29 vCPU-minutes."]}}